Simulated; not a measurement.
{"formula": "Na2BaS2", "space_group": "P-3m1", "property": "band gap", "method": {"name": "HSE06, without phonons or spin–orbit coupling, but for the values that name the coupling", "program": "dft", "known_error": "In our tests on crystals other than halides to which it gave 4 to 6 eV, HSE06 missed 14 measured band gaps by 0.4 eV on average, nearly always too narrow, and 28 edges of absorption by as much, either way."}, "values": {"band_gap_eV": 4.06, "gap_type": "direct", "valence_top_at": "Γ", "conduction_bottom_at": "Γ", "least_direct_gap_eV": 4.06, "band_gap_with_spin_orbit_eV": 4.03}, "structure": {"cell": {"a": 4.553, "c": 7.428}, "sites": [["Na", "2d", "1/3", "2/3", 0.3759], ["Ba", "1a", 0, 0, 0], ["S", "2d", "1/3", "2/3", 0.7551]], "relaxed_in": "r²SCAN+rVV10", "starting_structure": "a calculated one from the Open Quantum Materials Database"}, "ground_state": {"method": "r²SCAN+rVV10", "program": "dft", "energy_above_hull_meV_per_atom": 6, "band_gap_eV": 3.51, "magnetic_order": "none"}, "notes_on_the_results": {"notes": ["The gap with spin–orbit coupling is HSE06's, less the 0.03 eV that the coupling takes from the gap in r²SCAN on this structure."]}, "run_times": {"this_property": ["HSE06 single point with band energies (5 atoms, 48 k-points, bands at 4 k-points): 5 s on 16 vCPUs (AMD EPYC).", "r²SCAN single point, 2 runs (5 atoms): 5 s (320 k-points) and 7 s (75 k-points) on 4 vCPUs (Intel Xeon).", "r²SCAN single point with band energies, 2 runs (5 atoms, 75 k-points): 10 s (bands at 28 k-points) and 14 s (bands at 68 k-points) on 4 vCPUs (Intel Xeon).", "r²SCAN+SOC single point with band energies (5 atoms, 75 k-points, with a search for the band edges over many further k-points): 7 s on 16 vCPUs (Intel Xeon).", "Together these used 5.6 vCPU-minutes.", "Of these, the runs added for a study of the band edges with spin–orbit coupling (methods run: r²SCAN, r²SCAN+SOC) used 4.3 vCPU-minutes.", "A calculation may also rest on runs that weren't added for it."]}}